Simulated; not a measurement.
{"formula": "Na14Mg2Te9", "space_group": "P-3", "property": "point defect", "of": {"defect": "interstitial Na"}, "method": {"name": "r²SCAN+rVV10 supercell at one k-point, searched from several starting structures in PBEsol, corrected for its size, and set against HSE06's band edges", "program": "VASP 6.6.1, with our DFT code for the band edges and the permittivity, and pydefect 0.10.1 for the correction"}, "notes": ["Charges from +1 to −1 were calculated, in a supercell of 75 atoms whose images lie 15.1 Å apart. There, at one mean-value k-point, away from Γ, VASP relaxed six defect structures with PBEsol, and then, with r²SCAN+rVV10, the best at each charge that the defect held. A relaxation stops, often at its first step in the second functional, once it is predicted to gain under 4 meV more in the first or 8 meV in the second, and that gain is counted. One that runs out of steps may have up to 50 meV left. The size correction (after Kumagai and Oba) uses a static permittivity of 6.5 to 6.7 by axis.", "Only its likeliest places were calculated, so a lower one may have been missed. Only the nearest neighbours are listed, so longer bonds may be left out. HSE06 often makes so wide a gap too narrow, by a few tenths of an eV or, in the widest, by over 2 eV, so levels may lie further from one edge or both than is given, and one just inside the true gap may be missed. The edges' error also passes into the formation energies of charged states, and of those with a shallow or localised carrier.", "The remaining notes are on the crystal's structure and ground state.", "The gap in r²SCAN+rVV10 is typically 20 to 30% too narrow, by our tests.", "With spin–orbit coupling a gap in r²SCAN+rVV10 is usually too narrow, so it needn't be nearer the real one than the gap without."], "caution": "The crystal's structure or ground state is in some doubt; see the notes after the results.", "structure": {"cell": {"a": 8.786, "c": 12.303}, "sites": [["Na", "2c", 0, 0, 0.251], ["Na", "6g", 0.0241, 0.3498, 0.0891], ["Na", "6g", 0.0538, 0.682, 0.4078], ["Mg", "2d", "1/3", "2/3", 0.7422], ["Te", "1a", 0, 0, 0], ["Te", "2d", "1/3", "2/3", 0.9715], ["Te", "6g", 0.0465, 0.6938, 0.6629]], "relaxed_in": "r²SCAN+rVV10", "starting_structure": "a calculated one from the Alexandria database"}, "values": {"host_band_gap_eV": 3.03, "stable_charges": [1, 0], "transition_levels": [{"charges": "+1/0", "above_valence_band_eV": 2.95, "below_conduction_band_eV": 0.08, "kind": "shallow donor"}], "formation_energy_with_fermi_level_at_valence_band_top_eV": {"+1": -1.89, "0": 1.06}, "formation_energy_with_fermi_level_in_mid_gap_eV": -0.37, "growth_for_these_energies": {"favours_the_defect": "most", "chemical_potentials_from_elements_at_0_K_eV": {"Na": -0.59}, "in_equilibrium_with": ["the phases into which the crystal would decompose, in its place", "elemental Mg", "solid Na₂Te from the Materials Project", "solid Na₆MgTe₄ (structure by analogy)"]}, "opposite_growth": {"chemical_potentials_from_elements_at_0_K_eV": {"Na": -1.61}, "in_equilibrium_with": ["the phases into which the crystal would decompose, in its place", "solid Na₂Te from the Materials Project", "solid NaTe₃ from the Materials Project"], "adds_to_formation_energy_eV": 1.02}}, "ground_state": {"method": "r²SCAN+rVV10", "program": "our DFT code", "energy_above_hull_meV_per_atom": 7, "magnetic_order": "none"}, "notes_on_the_results": {"notes": ["Aligned by the mean electrostatic potential, HSE06's valence-band top lies 0.27 eV below r²SCAN+rVV10's, and its conduction-band bottom 0.04 eV above r²SCAN+rVV10's, whose gap is 2.72 eV with the supercell's settings. These values leave out spin–orbit coupling, which narrows the ground state's gap by 0.23 eV. Unless it is said below, a deep level stays put while those edges move, so its depth changes by that edge's shift.", "The level (+1/0) is shallow: no deeper state of its electron was found by a search that began in PBEsol, and a hydrogen-like model with a calculated band mass of 0.25 free-electron masses binds it by roughly 0.077 eV.", "At a charge of +1, it has 4 Te at 3.16 to 3.25 Å and 6 Na at 3.53 Å.", "These energies put the crystal 7 meV per atom above its competing phases of other formulas, which is within the functional's error, so it is taken as level with them, which narrows the chemical potentials' range or fixes them. From its element at 0 K, whatever else that would form, it costs 0.59 eV less.", "With the Fermi level less than 1.89 eV above the valence-band top its energy is below zero, so it would form until it had pushed the Fermi level back.", "The remaining notes are on the crystal's structure and ground state.", "The ground state's band edges weren't searched for again with spin–orbit coupling, so its gap with that may be too wide."], "on_the_method": {"known_error": "This sort of defect wasn't checked systematically, but donors' levels deeper than 0.1 eV were 0.4 eV from measured ones on average, and anion vacancies' 0.6 eV; formation energies were 0.5 eV off for Schottky and Frenkel pairs, nearly all in halides, and a like calculation of neutral oxygen vacancies was 0.8 eV off."}}, "run_times": {"this_property": ["Our DFT code, r²SCAN single point (25 atoms, 18 k-points): 22 s on 4 vCPUs (Intel Xeon).", "Our DFT code, r²SCAN single point (25 atoms, 48 k-points): 14 s on 16 vCPUs (Intel Xeon).", "Our DFT code, r²SCAN single point with band energies, 3 runs (25 atoms): from 15 s (24 k-points, bands at 4 k-points) to 28 s (18 k-points, bands at 37 k-points) on 16 vCPUs (Intel Xeon), summing to 67 s.", "Our DFT code, HSE06 single point with band energies (25 atoms, 18 k-points, bands at 2 k-points): 3.5 min on 32 vCPUs (Intel Xeon).", "Our DFT code, r²SCAN DFPT Γ-point phonons, permittivity and Born charges with their ground state (25 atoms, 18 k-points, further k-points of its own for the field's response): 3.1 min on 16 vCPUs (Intel Xeon).", "pydefect, finite-size charge corrections, 6 runs: 2 to 3 s each on 4 vCPUs, summing to 15 s.", "Its runs, timed or not, include those on the perfect crystal, and any on an element, but not those behind its hull of competing phases."]}}